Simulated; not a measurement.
{"formula": "AuBi2", "space_group": "Pa-3", "property": "plasma frequency and Fermi velocity", "method": {"name": "r²SCAN+rVV10", "program": "The DFT code and BoltzTraP2 26.3.1", "known_error": "In our tests on 28 metals, its plasma frequencies missed the measured ones by 13% in the median and were mostly too high, most of all in the magnets Fe and FeSn, at 1.7 and 2.6 times the measured."}, "notes": ["BoltzTraP2 interpolated the bands from 680 irreducible k-points. The sums over the Fermi surface are at 300 K, without spin–orbit coupling. The plasma frequency is Drude's, unscreened. All electrons are taken to have one mean free path λ, which isn't calculated. Correlations that make electrons heavier are left out."], "structure": {"cell": {"a": 6.933}, "sites": [["Au", "4a", 0, 0, 0], ["Bi", "8c", 0.3723, 0.3723, 0.3723]], "relaxed_in": "r²SCAN+rVV10", "starting_structure": "a calculated one, made by putting other elements into a structure from the Materials Project or the Crystallography Open Database and relaxing it with the learned potential PET-OMat"}, "values": {"plasma_frequency_eV": 4.94, "rms_fermi_velocity_1e5_m_per_s": 7.8, "resistivity_times_mean_free_path_1e-16_ohm_m2": 16.5}, "ground_state": {"method": "r²SCAN+rVV10", "program": "dft", "energy_above_hull_meV_per_atom": 0, "magnetic_order": "none"}, "notes_on_the_results": {"notes": ["On their own k-mesh, these sums have 0.43 states per eV and atom at the Fermi level.", "The remaining notes are on the crystal's structure and ground state.", "Spin–orbit coupling takes the ground state's density of states at the Fermi level from 0.47 to 0.60 per eV per atom."]}, "run_times": {"this_property": ["r²SCAN+rVV10 single point with band energies, 4 runs (12 atoms, 128 k-points): from 18 s (bands at 22 k-points) to 98 s (bands at 320 k-points) on 4 vCPUs (Intel Xeon 6975P-C), summing to 3.6 min.", "r²SCAN+rVV10 single point with band energies, 4 runs (12 atoms, 128 k-points): from 24 s (bands at 320 k-points) to 46 s (bands at 680 k-points) on 16 vCPUs (AMD EPYC), summing to 2.3 min.", "r²SCAN+rVV10 single point with band energies (12 atoms, 128 k-points, bands at 320 k-points): 3 s on one H100 GPU.", "BoltzTraP2, band interpolation and Boltzmann transport, 5 runs (12 atoms, 4 bands): from 4 s (22 irreducible k-points) to 7 s (680 irreducible k-points) on 4 vCPUs (Intel Xeon), summing to 25 s.", "Together these used 53 vCPU-minutes and 3 s of an H100."]}}